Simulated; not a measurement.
{"formula": "BaNdGaO4", "space_group": "P2_12_12_1", "property": "refractive index and optical absorption", "method": {"name": "r²SCAN by independent particles, moved to HSE06's gap, without excitons, local fields, phonons or spin–orbit coupling", "program": "our DFT code"}, "notes": ["The 4f electrons of Nd are held in the core, so every transition from or to them is missing, and the real crystal can absorb light below these onsets.", "The remaining notes are on the crystal's structure and ground state.", "Nd is calculated as trivalent, with its 4f electrons held in the core, so their moment and levels are left out. Its PAW file is pslibrary's, regenerated with an added f projector that was set by agreement with VASP.", "The gap in r²SCAN is usually too narrow, but the 4f levels that are left out, above all Pr's and Tb's, can really lie inside a wide gap, and make the real one narrower still."], "values": {"refractive_index_at_long_wavelengths": 1.96, "electronic_permittivity": 3.82, "refractive_index_at_589_nm": 1.99, "refractive_index_at_589_nm_by_polarisation": {"along a": 1.98, "along b": 2.0, "along c": 1.99}, "birefringence_at_long_wavelengths": 0.02, "birefringence_at_589_nm": 0.021, "abbe_number": 42, "onset_of_direct_absorption_at_1_per_μm_eV": 5.55, "onset_above_band_gap_eV": 0.07, "onset_of_direct_absorption_at_10_per_μm_eV": 6.31, "direct_absorption_at_589_nm_per_μm": 0, "efficiency_of_an_ideal_solar_cell_0.5_μm_thick_by_direct_absorption_percent": 0.0}, "structure": {"cell": {"a": 5.861, "b": 7.113, "c": 9.942}, "sites": [["Ba", "4a", 0.0058, 0.0797, 0.4211], ["Nd", "4a", 0.0136, 0.2476, 0.7996], ["Ga", "4a", 0.0134, 0.5347, 0.4172], ["O", "4a", 0.0009, 0.9017, 0.9227], ["O", "4a", 0.1648, 0.7504, 0.4707], ["O", "4a", 0.2436, 0.4469, 0.3036], ["O", "4a", 0.2445, 0.9859, 0.183]], "relaxed_in": "r²SCAN", "starting_structure": "a measured one from the Crystallography Open Database"}, "ground_state": {"method": "r²SCAN", "program": "our DFT code", "energy_above_hull_meV_per_atom": 0, "magnetic_order_without_4f_moments": "none"}, "notes_on_the_results": {"notes": ["Every transition is moved up by 0.95 eV, which makes the least direct gap 5.49 eV, as in HSE06. That is also its band gap, to within 0.02 eV.", "The transition across r²SCAN's least direct gap, at Γ, is allowed: its Kane energy 2|p|²/m is 1.11 eV, as a mean over polarisations (0.00 along a, 0.01 along b and 3.3 along c). That is summed over the 2 transitions within about 0.03 eV of the lowest. Another strong transition lies only 0.07 eV higher, and isn't counted.", "Some polarisation reaches 1 per μm at 5.51 eV, and at 5.59 eV all of them do, a spread of 0.08 eV. By axis, it is first reached at 5.59 eV along a, 5.54 eV along b and 5.51 eV along c.", "Up to 12 eV, the mean ε₂, smoothed, has a peak of 5.5 at 8.7 eV.", "The onsets share the error of HSE06's gap. In our tests on crystals other than halides to which it gave 4 to 6 eV, HSE06 missed 14 measured band gaps by 0.4 eV on average, nearly always too narrow, and 28 edges of absorption by as much, either way."], "on_the_method": {"known_error": "We have no test with 4f electrons held in the core, and in our tests on 54 other crystals with direct gaps over 1.2 eV, it missed the refractive index measured below the gap by 3% on average."}}, "run_times": {"this_property": ["Our DFT code, HSE06 single point with band energies (28 atoms, 18 k-points, bands at 8 k-points): 6.8 min on 16 vCPUs (AMD EPYC).", "Our DFT code, r²SCAN single point with independent-particle optics, 2 runs (28 atoms, 54 k-points): 95 s (1 k-point for the optics, 95 empty bands) and 18 min (127 empty bands) on 4 vCPUs (AMD EPYC).", "Together these used 3.1 vCPU-hours."]}}